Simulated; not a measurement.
{"formula": "CsSrF3", "space_group": "Pm-3m", "property": "surface energy and band edges", "of": {"face": "(2 1 0)", "terminations": ["SrF2, with CsF at 1.07 Å beneath it as cut", "CsF, with SrF2 at 1.06 Å beneath it as cut"]}, "method": {"name": "r²SCAN on a slab, with HSE06 for the band edges that are marked so", "program": "dft", "known_error": "In our tests on ten faces, ionisation energies were on average 0.4 eV off in HSE06 and 0.8 in r²SCAN, and up to 1.1 and 1.7 too low (MgO), and seven faces' affinities 0.3 and 0.4 eV off on average, and up to 0.9 and 1.2; the surface energy is untested."}, "notes": ["The band edges are the crystal's own, and leave out the face's states in the gap, which either side may hold.", "The cut breaks 19.7 Cs–F (3.37 Å) and 5.9 Sr–F (2.38 Å) bonds per nm², for the two new faces together.", "The slab's two sides differ, so its energy and stress are their means, and any pair of numbers is in the order of the terminations.", "The slab is bare and stoichiometric. A learned potential (PET-OMat) chose its cut and starting positions, from which r²SCAN relaxed it, with its middle held. A reconstruction may have been missed.", "The remaining notes are on the crystal's structure and ground state.", "The gap of a halide in r²SCAN is typically 25 to 35% too narrow, by our tests."], "caution": "Some of these results are doubtful; see the notes after them.", "values": {"mean_surface_energy_J_per_m2": 0.5, "ionisation_energy_eV": [7.01, 6.84], "electron_affinity_eV": [-0.17, -0.34], "ionisation_energy_hse06_eV": [8.06, 7.89], "electron_affinity_hse06_eV": [-0.33, -0.5], "filled_surface_states_above_valence_top_eV": 0.9, "mean_tensile_surface_stress_averaged_over_directions_N_per_m": 0.4, "outer_atoms_move_out_from_slab_middle_A": [{"F": {"least": -0.38, "greatest": 0.29}, "Sr": -0.09}, {"Cs": -0.32, "F": -0.53}]}, "structure": {"cell": {"a": 4.763}, "sites": [["Cs", "1a", 0, 0, 0], ["Sr", "1b", 0.5, 0.5, 0.5], ["F", "3c", 0, 0.5, 0.5]], "relaxed_in": "r²SCAN", "starting_structure": "a calculated one from the Materials Project", "slab": {"atoms": 45, "thickness_A": 19.2, "surface_cell": {"a": 4.76, "b": 10.65, "gamma": 90.0}}}, "ground_state": {"method": "r²SCAN", "program": "dft", "energy_above_hull_meV_per_atom": 18, "magnetic_order": "none"}, "notes_on_the_results": {"notes": ["The slab's lowest empty level lies 0.9 eV below the crystal's conduction band. It isn't counted as a state of the face, since it is bound by under 0.7 eV, if at all, and so probably spreads into the vacuum.", "The gap is wider than any in our tests, so the band edges may be off by more than in those.", "Another cut of this face gives 0.51 J/m².", "Another cut of this face, which the learned potential puts about as low or lower, wasn't calculated to the end or failed a check."]}, "run_times": {"this_property": ["The learned potential PET-OMat, first guess at the structure, which DFT may not use (5 atoms): 10 s on 4 vCPUs (AMD EPYC).", "The learned potential PET-OMat, screening and relaxations of candidate slabs, 3 runs (at most 128 atoms): from 65 s (1 face) to 3.4 min (7 faces) on 16 vCPUs (AMD EPYC), summing to 6.7 min.", "r²SCAN single point, 16 runs: from 4 s (5 atoms, 150 k-points) to 79 s (30 atoms, 10 k-points, cell with vacuum) on 4 vCPUs, summing to 7.1 min.", "r²SCAN single point, 9 runs (cell with vacuum): from 18 s (30 atoms, 10 k-points) to 73 s (90 atoms, 6 k-points) on 16 vCPUs (AMD EPYC), summing to 4.6 min.", "r²SCAN relaxation in a fixed cell (15 atoms, 16 k-points, cell with vacuum, 5 steps): 31 s on 4 vCPUs (Intel Xeon).", "r²SCAN relaxation in a fixed cell, 11 runs (cell with vacuum): from 12 s (25 atoms, 16 k-points, 4 steps) to 93 s (90 atoms, 4 k-points, 9 steps) on 16 vCPUs (AMD EPYC), summing to 6.8 min.", "r²SCAN single point with band energies, 6 runs (cell with vacuum): from 16 s (25 atoms, 25 k-points, bands at 17 k-points) to 2.2 min (90 atoms, 6 k-points, bands at 12 k-points) on 16 vCPUs (AMD EPYC), summing to 6.4 min.", "r²SCAN single point with band energies (5 atoms, 54 k-points, bands at 1 k-point): 4 s on 4 vCPUs (AMD EPYC).", "HSE06 single point with band energies (5 atoms, 54 k-points, bands at 1 k-point): 6 s on 16 vCPUs (AMD EPYC).", "HSE06 single point, 5 runs (cell with vacuum): from 17 s (15 atoms, 9 k-points) to 2.1 min (60 atoms, 4 k-points) on 16 vCPUs (AMD EPYC), summing to 4.5 min.", "Together these used 8.3 vCPU-hours.", "These runs were for 6 cuts of its faces together."]}}